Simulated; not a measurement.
{"formula": "Cs3Cu2I5", "space_group": "Pnma", "property": "the band gap as a Kohn–Sham gap plus an explicit derivative discontinuity", "method": {"name": "the GLLB-SC potential, starting from the crystal as relaxed in r²SCAN+rVV10", "program": "GPAW 26.7.0", "run_in": "GLLB-SC", "in_general": "Kuisma and colleagues' potential (2010) models exact exchange, and jumps when an electron is added. It runs self-consistently on the ground state's structure, in any antiferromagnetic order, without spin–orbit coupling. Against measured gaps (Tran and Blaha's list, 2017), at measured cells, ours err by 0.35 eV without bias for 29 common s–p semiconductors. They average 0.8 eV too high for 19 wide-gap insulators, and 0.9 too low for four copper(I) compounds. GPAW gives the levels and the discontinuity, and our own scripts find the band edges. Any check in JDFTx uses pseudopotentials from an atomic solver of our own, since it can't read GPAW's files."}, "structure": {"cell": {"a": 10.089, "b": 11.576, "c": 14.145}, "sites": [["Cs", "4c", 0.0887, 0.25, 0.0505], ["Cs", "8d", 0.0521, 0.5107, 0.3224], ["Cu", "4c", 0.2118, 0.25, 0.4548], ["Cu", "4c", 0.2409, 0.25, 0.6268], ["I", "4c", 0.1593, 0.25, 0.7938], ["I", "4c", 0.2957, 0.25, 0.2841], ["I", "4c", 0.4615, 0.25, 0.0116], ["I", "8d", 0.1938, 0.5589, 0.0497]], "relaxed_in": "r²SCAN+rVV10", "starting_structure": "a measured one from the Crystallography Open Database"}, "values": {"band_gap_in_GLLB-SC_in_eV": 4.85, "excess_of_the_least_direct_gap_over_the_band_gap_in_GLLB-SC_in_eV": 0}, "notes_on_the_results": {"notes": ["Band gap in GLLB-SC, by GPAW, on the structure that r²SCAN+rVV10 gave: 4.85 eV, direct, at Γ.", "The Kohn–Sham levels lie 3.37 eV apart, and the derivative discontinuity raises the empty ones by 1.48 eV.", "Band gap in r²SCAN+rVV10 itself, by our DFT code in the ground state: 2.95 eV, direct, at Γ."]}, "run_times": {"this_calculation": ["GPAW, GLLB-SC ground state and band-edge search (40 atoms, 8 k-points): 2.8 h on 16 vCPUs (AMD EPYC)."]}}